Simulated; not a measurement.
{"formula": "Ce2Co15Al2", "space_group": "R-3m", "property": "orbital make-up of the electronic states", "method": {"name": "r²SCAN, with Löwdin's projections of the states", "program": "our DFT code", "known_error": "In our tests on 61 crystals, our DFT code and VASP agreed within 0.05 eV on a centre and 1 point on a share nine times in ten, but another choice of orbitals often changes a share by 10 to 60% of itself, and typically moves a centre by 0.1 eV, or by 0.3 for an early metal's d and 0.7 for a metal's p."}, "notes": ["Our DFT code projects the states on free atoms' orbitals, made orthogonal by Löwdin's method, and our own script averages over energy, so counts and shares are approximate.", "A shell's centre is the mean energy of the middle 80% of its filled states, over all its element's atoms, and its marks are the means around their 10% and 90% points. Its count includes its share of the bonds, so a formally empty shell has one too.", "Energies are from the Fermi level, and states are counted down to −12 eV, or −17 for Ce 5d and Al 3p. A shell may have gaps between its marks, so its centre is a mean and needn't be a level. Weight in a distant band can pull a mark far out, and the centre too.", "Densities of states are of both spins, and are converged to about 5%, except beside narrow peaks and in dips. Those at the Fermi level are averaged over about 0.1 eV, so beside a steep edge they take in its tail.", "The rest of the states lies in shells that aren't named, such as most elements' outer s, or in no orbital, as between the atoms. Most metals' empty p shells aren't projected on, so their neighbours' counts and shares take in part of that weight.", "The d shell of Ce is wide enough to take in part of the neighbours' states, so its weight in the filled states and at the Fermi level can be too high.", "These states are calculated without spin–orbit coupling, which would split Ce 4f.", "The remaining notes are on the crystal's structure and ground state.", "r²SCAN leaves the 4f electron of trivalent Ce at the Fermi level, which can make an insulator a metal. A partly filled 4f shell has several states in r²SCAN, and a calculation can end in one that is up to 0.1 eV per atom above the lowest. r²SCAN puts the magnetic metals Cr, Fe and Co too low in energy beside many of their compounds, so one that has been made can seem unstable, most of all where that element is among its competing phases.", "r²SCAN can give a metal moments that are too large, or that the real one lacks, and can choose the wrong order."], "structure": {"cell": {"a": 8.33, "c": 12.33}, "sites": [["Ce", "6c", 0, 0, 0.3561], ["Co", "9d", 0.5, 0, 0.5], ["Co", "18f", 0.2829, 0, 0], ["Co", "18h", 0.1674, 0.8326, 0.1848], ["Al", "6c", 0, 0, 0.1052]], "relaxed_in": "r²SCAN", "starting_structure": "a calculated one from the Materials Project"}, "values": {"filled_shells": {"Ce 5d": {"electrons_per_atom": 2.8, "centre_eV": -2.78, "lower_mark_eV": -5.2, "upper_mark_eV": -0.7}, "Ce 4f": {"electrons_per_atom": 1.1, "centre_eV": -0.86, "lower_mark_eV": -2.8, "upper_mark_eV": -0.1}, "Co 3d": {"electrons_per_atom": 7.8, "centre_eV": -2.65, "lower_mark_eV": -4.6, "upper_mark_eV": -0.9}, "Al 3p": {"electrons_per_atom": 2.5, "centre_eV": -4.31, "lower_mark_eV": -7.1, "upper_mark_eV": -1.1}}, "states_at_the_fermi_level_per_eV_per_atom": 0.74, "mean_states_per_eV_per_atom_in_ranges_from_the_fermi_level": {"−1.5 to 0 eV": 0.99, "−0.3 to 0 eV": 0.75, "0 to 0.3 eV": 0.75, "0 to 1.5 eV": 1.84}, "shares_at_the_fermi_level_percent": {"Co 3d": 60, "Ce 4f": 19, "Ce 5d": 5, "Al 3p": 4, "the rest": 11}, "states_at_the_fermi_level_per_eV_per_atom_of_its_element": {"Ce 5d": 0.39, "Ce 4f": 1.38, "Co 3d": 0.57, "Al 3p": 0.26}}, "ground_state": {"method": "r²SCAN", "program": "our DFT code", "energy_above_hull_meV_per_atom": 44, "magnetic_order": "ferrimagnetic"}, "notes_on_the_results": {"notes": ["Within 1.5 eV of the Fermi level the density of states, per eV and atom and averaged over about 0.1 eV, is highest (3.13) at +1.20 eV. It stays above half of that from +0.43 to +1.43 eV. Within 1.5 eV of the Fermi level it is lowest (0.71) at +0.15 eV."]}, "run_times": {"this_property": ["Our DFT code, r²SCAN single point with density of states (19 atoms, 6×6×6 k-mesh, 11×11×11 k-mesh for the density of states, spin-polarised): 2.4 min on 16 vCPUs (AMD EPYC)."]}}